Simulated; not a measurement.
{"formula": "Gd2WO6", "space_group": "P2_12_12_1", "property": "magnetic ground state among collinear orders", "method": {"name": "r²SCAN", "program": "dft", "known_error": "On compounds whose moments are Gd's in our tests, it told rightly whether a magnet has a net moment or is an antiferromagnet in 74 of 88, and gave a net moment to 14 of the 68 antiferromagnets."}, "notes": ["The moments are spins alone, and a site's is that within a sphere whose radius is about 0.4 of its atom's shortest bond.", "A label such as Gd1 counts that element's sites, in the structure's order.", "The values with spin–orbit coupling rest on a further run, with no atom moved and the spins started along c. All the others leave it out.", "A real form can lie above another if it is made at high pressure or temperature. DFT can also misrank two forms, as r²SCAN puts rutile above anatase, and hcp Co above bcc.", "In a wide-gap oxide of Ti, V, Nb, Ta, Mo or W, the gap in r²SCAN is typically 0 to 15% below the measured edge of absorption, by our tests."], "caution": "Some of these results are doubtful; see the notes after them.", "structure": {"cell": {"a": 5.285, "b": 9.15, "c": 10.016}, "sites": [["Gd", "4a", 0.0218, 0.1037, 0.4648], ["Gd", "4a", 0.0342, 0.2194, 0.8712], ["W", "4a", 0.0405, 0.4954, 0.3482], ["O", "4a", 0.077, 0.8464, 0.0288], ["O", "4a", 0.173, 0.9518, 0.2924], ["O", "4a", 0.1872, 0.6364, 0.8201], ["O", "4a", 0.1897, 0.6383, 0.2379], ["O", "4a", 0.226, 0.112, 0.0668], ["O", "4a", 0.2495, 0.5898, 0.492]], "relaxed_in": "r²SCAN", "starting_structure": "a calculated one from the Materials Project"}, "values": {"magnetic_order": "antiferromagnetic", "kind_of_order_is_decided_in_this_method": false, "net_moment_μB_per_formula_unit": 0.0, "site_moments_μB": {"Gd1": [6.85, -6.85], "Gd2": [6.87, -6.87]}, "with_spin_orbit": {"sizes_of_spin_moments_μB": {"Gd": 6.83}}, "without_it_on_the_same_k_points": {"sizes_of_spin_moments_μB": {"Gd": 6.86}}, "list_of_orders": [{"order": "the ground state's order (spins opposed in all of the Gd2–Gd2 pairs at 3.74 Å, all of the Gd1–Gd1 pairs at 3.83 Å, all of the Gd1–Gd2 pairs at 4.21 Å, none at 4.27 Å, none at 4.54 Å and none of the Gd2–Gd2 pairs at 5.19 Å)", "energy_meV_per_magnetic_atom": -0.6}, {"order": "spins opposed in all of the Gd2–Gd2 pairs at 3.74 Å, all of the Gd1–Gd1 pairs at 3.83 Å, all of the Gd1–Gd2 pairs at 4.21 Å, all at 4.27 Å, none at 4.54 Å and all of the Gd2–Gd2 pairs at 5.19 Å", "energy_meV_per_magnetic_atom": -0.5}, {"order": "spins opposed in all of the Gd2–Gd2 pairs at 3.74 Å, all of the Gd1–Gd1 pairs at 3.83 Å, half of the Gd1–Gd2 pairs at 4.21 Å, half at 4.27 Å, half at 4.54 Å and none of the Gd2–Gd2 pairs at 5.19 Å", "energy_meV_per_magnetic_atom": -0.5}, {"order": "spins opposed in all of the Gd2–Gd2 pairs at 3.74 Å, all of the Gd1–Gd1 pairs at 3.83 Å, none of the Gd1–Gd2 pairs at 4.21 Å, none at 4.27 Å, all at 4.54 Å and all of the Gd2–Gd2 pairs at 5.19 Å", "energy_meV_per_magnetic_atom": -0.5}, {"order": "parallel spins", "energy_meV_per_magnetic_atom": 0}]}, "ground_state": {"method": "r²SCAN", "program": "dft", "energy_above_hull_meV_per_atom": 8}, "notes_on_the_results": {"notes": ["By their coarse meshes of k-points, the list's energies can be several meV off.", "The lowest orders that were compared lie within 1 meV per magnetic atom of each other, so in this method the crystal would order only below about 10 K, if at all, unless other pairs of spins couple more strongly.", "The crystal lies 8 meV per atom above another structure of this formula, one built by analogy with a form of Sm₂WO₆, in space group P2/c.", "The magnetic order is undecided, since the lowest states are too close to rank with confidence. One of them has a net moment of 3.5 μB per formula unit, and the values are for another. Spins are opposed in all of the Gd2–Gd2 pairs at 3.74 Å and in all of the Gd1–Gd1 pairs at 3.83 Å. The pairs that O bridges at over 140° are Gd–O–Gd at 4.54 Å (149°), all parallel.", "This is the lowest state found from 45 collinear starts. The list's distances and energies, per Gd, are from rougher runs with fewer k-points, on the structure relaxed from parallel spins. With the full k-points, and relaxed only where that promised a gain, this state lies 0.6 meV per Gd below parallel spins. In the rougher runs, an opposed order at −0.4 meV per Gd has a gap in r²SCAN that is 0.06 eV wider than parallel spins'. The list leaves out further states, from −0.5 up."]}}